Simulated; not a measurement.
{"formula": "RbMnOsO6", "space_group": "P312", "property": "relaxed structure and formation energy", "method": {"name": "r²SCAN", "program": "dft", "known_error": "On oxides and halides in our tests, it missed measured formation enthalpies by 0.07 eV per atom and volumes by 1% on average. Its competing phases and elements may have used any of our builds. Put on one zero, their energies agreed within 0.13 meV per atom in nine of ten, but about one magnetic run in fifty ended in another state."}, "notes": ["A learned potential took the relaxation's first steps, and DFT finished it. No distortion of lower symmetry was looked for, except any that an order of spins or orbitals brings, so the crystal may be unstable against one.", "The values with spin–orbit coupling rest on a further run, with no atom moved and the spins started along c. All the others leave it out.", "The hull is built from a list of measured and predicted phases of these elements, in the same method. Most of those were relaxed by a learned potential and then loosely by DFT, which in a few left the potential's cell as it was.", "In our tests the cohesive energies of 22 transition metals missed by 0.4 eV per atom on average, and a compound carries its elements' errors in proportion.", "Our list of phases has no other structure of this formula, so none was compared.", "Its gap is called direct or indirect in the zone of the magnetic cell, which is 4 times as large as the crystal's primitive cell and folds its bands.", "With spin–orbit coupling a gap in r²SCAN is usually too narrow, so it needn't be nearer the real one than the gap without.", "The magnetic orders were compared without spin–orbit coupling, which is strong on Os, and can change which is lowest.", "r²SCAN can choose the wrong magnetic order, or give one to a crystal that really has none."], "caution": "Some of these results are doubtful; see the notes after them.", "values": {"formation_energy_eV_per_atom": -1.54, "energy_above_hull_meV_per_atom": 64, "cohesive_energy_eV_per_atom": 4.78, "band_gap_eV": 0.65, "gap_is_direct": false, "least_direct_gap_eV": 0.68, "density_g_per_cm3": 5.09, "volume_Å3_per_atom": 15.46, "magnetic_order": "antiferromagnetic", "kind_of_order_is_decided_in_this_method": true, "net_moment_μB_per_formula_unit": 0.0, "formation_energy_with_spin_orbit_eV_per_atom": -1.541, "band_gap_with_spin_orbit_eV": 0.52, "dimensions_of_bonding": 3, "is_polar": false, "nearest_neighbours_Å": {"Mn–O": 1.88, "Os–O": 1.88, "Rb–O": 2.89}, "neighbours": {"Rb": "6 O at 2.89 Å [6 more O at 3.68 Å]", "Mn": "6 O at 1.88 Å [MnO₆ octahedron, angles 78 to 102°]", "Os": "6 O at 1.88 Å [OsO₆ octahedron, angles 78 to 102°]", "O": "1 Os at 1.88 Å, 1 Mn at 1.88 Å (Os–O–Mn 102°) and 1 Rb at 2.89 Å"}, "shortest_distances_of_other_pairs_Å": {"Mn–Os": 2.93}, "lowest_mixture_of_other_formulas": [{"formula": "RbOsO4", "space_group": "I4_1/a", "share_of_atoms": 0.556, "formation_energy_eV_per_atom": -1.397, "structure_is_by_analogy": true}, {"formula": "RbMn6O12", "space_group": "P-1", "share_of_atoms": 0.352, "formation_energy_eV_per_atom": -2.084, "structure_is_from": "the Materials Project"}, {"formula": "OsO4", "space_group": "C2/c", "share_of_atoms": 0.093, "formation_energy_eV_per_atom": -1.023, "structure_is_from": "the Materials Project"}], "energy_above_that_mixture_meV_per_atom": 64}, "structure": {"cell": {"a": 5.076, "c": 6.237}, "sites": [["Rb", "1a", 0, 0, 0], ["Mn", "1d", "1/3", "2/3", 0.5], ["Os", "1f", "2/3", "1/3", 0.5], ["O", "6l", 0.3986, 0.0002, 0.67]], "relaxed_in": "r²SCAN", "before_relaxation": {"source": "a calculated one from the Alexandria database", "space_group": "P312", "cell": {"a": 5.186, "c": 6.31}, "sites": [["Rb", "1a", 0, 0, 0], ["Mn", "1d", "1/3", "2/3", 0.5], ["Os", "1f", "2/3", "1/3", 0.5], ["O", "6l", 0.4028, 0.0058, 0.6722]]}}, "notes_on_the_results": {"notes": ["Through its 6 O, Mn shares edges with 3 Os. Through its 6 O, Os shares edges with 3 Mn. That count leaves out Rb.", "The formation energy is relative to bcc Rb, antiferromagnetic δ-Mn (lower in r²SCAN than its usual form), hcp Os and O₂ molecules.", "In its magnetic order, a distortion shifts atoms by up to 0.05 Å, which is averaged out in the structure that is given.", "Its band edges weren't searched for again with spin–orbit coupling, so its gap with that may be too wide.", "Without a U, the gap in r²SCAN of a compound with moments on an open d shell can be several times too narrow."]}, "run_times": {"relaxation_and_ground_state": ["The learned potential PET-OMat, first guess at the structure, which DFT may not use (9 atoms): 11 s on 4 vCPUs (AMD EPYC).", "r²SCAN single point, 15 runs: from 9 s (9 atoms, 81 k-points, light settings) to 38 s (9 atoms, 294 k-points, spin-polarised) on 4 vCPUs (Intel Xeon), summing to 4.4 min.", "r²SCAN single point, 11 runs (spin-polarised): from 10 s (18 atoms, 72 k-points, light settings) to 49 s (36 atoms, 128 k-points) on 16 vCPUs (Intel Xeon), summing to 3.5 min.", "r²SCAN relaxation, 3 runs (spin-polarised): from 8 s (9 atoms, 150 k-points, 8 steps) to 54 s (36 atoms, 45 k-points, 6 steps) on 16 vCPUs, summing to 86 s.", "r²SCAN single point with band energies, 3 runs (36 atoms, spin-polarised): from 39 s (24 k-points, bands at 14 k-points) to 3.0 min (128 k-points, bands at 44 k-points) on 16 vCPUs (Intel Xeon), summing to 5.9 min.", "r²SCAN+SOC single point with band energies (36 atoms, 24 k-points, bands at 14 k-points): 65 s on 16 vCPUs (Intel Xeon).", "Together these used 3.5 vCPU-hours."]}}